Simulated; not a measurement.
{"formula": "Cs4AuIBr2", "space_group": "P2/m", "property": "relaxed structure and formation energy", "method": {"name": "r²SCAN+rVV10", "program": "our DFT code"}, "notes": ["A learned potential took the relaxation's first steps, and DFT finished it. No distortion of lower symmetry was looked for, except any that an order of spins or orbitals brings, so the crystal may be unstable against one.", "The values with spin–orbit coupling rest on a further run, with no atom moved. All the others leave it out. In our tests on six compounds, our DFT code and VASP differed by 0.01 eV per atom on average in the coupling's effect on the formation energy.", "The hull is built from a list of measured and predicted phases of these elements, in the same method. Most of those were relaxed by a learned potential and then loosely by DFT, which in a few left the potential's cell as it was.", "In our tests the cohesive energies of 22 transition metals missed by 0.4 eV per atom on average, and a compound carries its elements' errors in proportion.", "A label such as Cs1 counts that element's sites, in the structure's order.", "The formation energy is relative to bcc Cs, fcc Au, solid I₂ and solid Br₂.", "Our list of phases has no other structure of this formula, so none was compared.", "In our tests on compounds of Rh, Ir, Pd, Pt or Au with oxygen or a halogen, the gap in r²SCAN+rVV10 was typically 30 to 50% narrower than HSE06's, which may itself be too wide."], "values": {"formation_energy_eV_per_atom": -1.494, "energy_above_hull_meV_per_atom": 66, "cohesive_energy_eV_per_atom": 2.91, "band_gap_eV": 3.62, "gap_is_direct": false, "least_direct_gap_eV": 3.71, "density_g_per_cm3": 4.28, "volume_Å3_per_atom": 49.21, "magnetic_order": "none", "formation_energy_with_spin_orbit_eV_per_atom": -1.474, "band_gap_with_spin_orbit_eV": 3.57, "least_direct_gap_with_spin_orbit_eV": 3.63, "dimensions_of_bonding": 3, "is_polar": false, "nearest_neighbours_Å": {"Cs–Br": 3.58, "Cs–Au": 3.66, "Cs–I": 3.75}, "neighbours": {"Cs1": "3 Br (2 at 3.58 and 1 at 3.67 Å), 1 Au at 3.66 Å and 2 I at 3.76 Å", "Cs2": "3 Br (1 at 3.58 and 2 at 3.66 Å), 2 Au at 3.67 Å and 1 I at 3.75 Å [CsBr₃I, with angles of 89, 90, 91 and 180°]", "Au": "6 Cs (2 at 3.66 and 4 at 3.67 Å) [octahedron]", "I": "6 Cs (2 at 3.75 and 4 at 3.76 Å)", "Br1": "6 Cs at 3.58 Å", "Br2": "6 Cs (4 at 3.66 and 2 at 3.67 Å)"}, "lowest_mixture_of_other_formulas": [{"formula": "CsBr", "space_group": "Pm-3m", "share_of_atoms": 0.5, "formation_energy_eV_per_atom": -2.06, "structure_is_from": "the Materials Project"}, {"formula": "CsI", "space_group": "Pm-3m", "share_of_atoms": 0.25, "formation_energy_eV_per_atom": -1.802, "structure_is_from": "the Materials Project"}, {"formula": "CsAu", "space_group": "Cmcm", "share_of_atoms": 0.25, "formation_energy_eV_per_atom": -0.321, "structure_is_from": "Alexandria"}], "energy_above_that_mixture_meV_per_atom": 66}, "structure": {"cell": {"a": 8.965, "b": 5.175, "c": 8.995, "beta": 109.39}, "sites": [["Cs", "2m", 0.2376, 0, 0.738], ["Cs", "2n", 0.2443, 0.5, 0.2561], ["Au", "1a", 0, 0, 0], ["I", "1e", 0.5, 0.5, 0], ["Br", "1f", 0, 0.5, 0.5], ["Br", "1g", 0.5, 0, 0.5]], "relaxed_in": "r²SCAN+rVV10", "before_relaxation": {"source": "a calculated one from the Alexandria database", "space_group": "P2/m", "cell": {"a": 9.202, "b": 5.299, "c": 9.233, "beta": 109.3}, "sites": [["Cs", "2m", 0.24, 0, 0.7385], ["Cs", "2n", 0.2471, 0.5, 0.2579], ["Au", "1a", 0, 0, 0], ["I", "1e", 0.5, 0.5, 0], ["Br", "1f", 0, 0.5, 0.5], ["Br", "1g", 0.5, 0, 0.5]]}}, "notes_on_the_results": {"notes": ["The CsAu in the mixture lies 4 meV per atom below a measured form, which is in space group Pm-3m (COD 1517937).", "No moments survive from a start with parallel spins.", "The band gap is indirect, from the zone-boundary point k = (0, 0.5, 0.5) to the zone-boundary point k = (0, 0, 0.5). The least direct gap lies at the zone-boundary point k = (0, 0.5, 0.5). Here k is in the reciprocal axes of the conventional cell."], "on_the_method": {"known_error": "On compounds with a large volume per atom in our tests, it missed measured formation enthalpies by 0.06 eV per atom and volumes by 1.7% on average. Its competing phases and elements may have used any of our builds. Put on one zero, their energies agreed within 0.13 meV per atom in nine of ten, but about one magnetic run in fifty ended in another state."}}, "run_times": {"relaxation_and_ground_state": ["The learned potential PET-MAD, first guess at the structure, which DFT may not use (8 atoms): 16 s on 4 vCPUs (AMD EPYC).", "Our DFT code, r²SCAN+rVV10 single point, 2 runs (8 atoms): 6 s (16 k-points) and 24 s (32 k-points, spin-polarised) on 4 vCPUs (Intel Xeon).", "Our DFT code, r²SCAN+rVV10 relaxation, 2 runs (8 atoms): 5 s (32 k-points, 5 steps) and 9 s (120 k-points, 2 steps) on 16 vCPUs.", "Our DFT code, r²SCAN+rVV10 single point with band energies (8 atoms, 32 k-points, bands at 47 k-points): 9 s on 16 vCPUs (Intel Xeon).", "Our DFT code, r²SCAN+rVV10 single point with band energies (8 atoms, 32 k-points, bands at 21 k-points): 7 s on 4 vCPUs (AMD EPYC).", "Our DFT code, r²SCAN+rVV10+SOC single point with band energies (8 atoms, 16 k-points, bands at 11 k-points): 14 s on 16 vCPUs (Intel Xeon).", "Together these used 13 vCPU-minutes."]}}